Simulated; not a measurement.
{"series": "elimination from an adsorbed fragment, as the site changes (reaction: Si₂H₅* + H* → SiH₂* + SiH₄(g); crystal: Si; face: (001)-2×1; cover of the other sites: H; site's atoms: Ge and Ge)", "what_changes": "the site", "about": "These values are gathered from the members' own records, and the series may have further members that aren't given here. A pair of members is compared in the methods that have both. The methods disagree on it if two put it in opposite orders, each by more than any stated margin, and it's otherwise too close to tell if one is within that margin. Signs are counted likewise. A percentage is null where the mean size is within the margin. Agreement between methods doesn't show that they're right.", "quantities": [{"quantity": "the barrier from the lowest earlier minimum on the surface to the saddle, in eV", "methods_and_checks": ["Plane-wave PAW DFT on slabs in the DFT code, with no zero-point terms. A learned potential proposed the structures, r²SCAN+rVV10 converged them, and any other method is a single point on those. This sort of step hasn't been checked against measurements. Where 17 of our saddles' energies from the gas were set against experiments, mostly for small molecules on silicon and metals, r²SCAN+rVV10 was off by 0.38 eV on average (70% of their mean size), and too low in 16. On the same structures the error was 0.30 eV (55%) in rev-vdW-DF2, 0.28 eV (51%) in RPBE. RPBE has no dispersion term, so can put a state that dispersion binds, as it does a large adsorbed molecule, far too high. The methods' agreement is therefore also counted without it. A value “on a cluster” is a hybrid's on the slab, corrected to the named method on a cluster that is cut from it, and so isn't independent of that hybrid's."], "members": [{"member": "at neighbouring atoms of two dimers in one row (Ge–Si₂H₅ and Ge–H)", "r²SCAN+rVV10": 2.3, "HSE06-D3(BJ)": 2.32, "rev-vdW-DF2": 2.19, "RPBE": 2.4}, {"member": "at the two atoms of one dimer (Ge–Si₂H₅ and Ge–H)", "note": "Its own record lists a doubt.", "r²SCAN+rVV10": 2.32, "HSE06-D3(BJ)": 2.37, "rev-vdW-DF2": 2.23, "RPBE": 2.22}], "agreement": {"margin": 0.03, "all methods but RPBE": {"on_each_member's_sign": {"agree": 2, "disagree": 0}, "on_each_pair's_order": {"agree": 0, "disagree": 0, "too_close_to_tell": 1}}, "all methods": {"on_each_member's_sign": {"agree": 2, "disagree": 0}, "on_each_pair's_order": {"agree": 0, "disagree": 1}}, "HSE06-D3(BJ) against r²SCAN+rVV10": {"on_each_member's_sign": {"agree": 2, "disagree": 0}, "on_each_pair's_order": {"agree": 0, "disagree": 0, "too_close_to_tell": 1}, "mean_difference": 0.035, "mean_absolute_difference_as_percent_of_the_mean_size": 1.5, "mean_absolute_difference_in_changes_between_members_as_percent_of_their_mean_size": null}, "rev-vdW-DF2 against r²SCAN+rVV10": {"on_each_member's_sign": {"agree": 2, "disagree": 0}, "on_each_pair's_order": {"agree": 0, "disagree": 0, "too_close_to_tell": 1}, "mean_difference": -0.1, "mean_absolute_difference_as_percent_of_the_mean_size": 4.3, "mean_absolute_difference_in_changes_between_members_as_percent_of_their_mean_size": null}, "RPBE against r²SCAN+rVV10": {"on_each_member's_sign": {"agree": 2, "disagree": 0}, "on_each_pair's_order": {"agree": 0, "disagree": 0, "too_close_to_tell": 1}, "mean_difference": 0.0, "mean_absolute_difference_as_percent_of_the_mean_size": 4.3, "mean_absolute_difference_in_changes_between_members_as_percent_of_their_mean_size": null}}}, {"quantity": "the largest rise on the whole way from the reactants to the products, any desorption included, in eV", "methods_and_checks": ["Plane-wave PAW DFT on slabs in the DFT code, with no zero-point terms. A learned potential proposed the structures, r²SCAN+rVV10 converged them, and any other method is a single point on those. This sort of step hasn't been checked against measurements. Where 17 of our saddles' energies from the gas were set against experiments, mostly for small molecules on silicon and metals, r²SCAN+rVV10 was off by 0.38 eV on average (70% of their mean size), and too low in 16. On the same structures the error was 0.30 eV (55%) in rev-vdW-DF2, 0.28 eV (51%) in RPBE. RPBE has no dispersion term, so can put a state that dispersion binds, as it does a large adsorbed molecule, far too high. The methods' agreement is therefore also counted without it. A value “on a cluster” is a hybrid's on the slab, corrected to the named method on a cluster that is cut from it, and so isn't independent of that hybrid's."], "members": [{"member": "at neighbouring atoms of two dimers in one row (Ge–Si₂H₅ and Ge–H)", "r²SCAN+rVV10": 2.3, "HSE06-D3(BJ)": 2.32, "rev-vdW-DF2": 2.19, "RPBE": 2.4}, {"member": "at the two atoms of one dimer (Ge–Si₂H₅ and Ge–H)", "note": "Its own record lists a doubt.", "r²SCAN+rVV10": 2.32, "HSE06-D3(BJ)": 2.37, "rev-vdW-DF2": 2.23, "RPBE": 2.22}], "agreement": {"margin": 0.03, "all methods but RPBE": {"on_each_member's_sign": {"agree": 2, "disagree": 0}, "on_each_pair's_order": {"agree": 0, "disagree": 0, "too_close_to_tell": 1}}, "all methods": {"on_each_member's_sign": {"agree": 2, "disagree": 0}, "on_each_pair's_order": {"agree": 0, "disagree": 1}}, "HSE06-D3(BJ) against r²SCAN+rVV10": {"on_each_member's_sign": {"agree": 2, "disagree": 0}, "on_each_pair's_order": {"agree": 0, "disagree": 0, "too_close_to_tell": 1}, "mean_difference": 0.035, "mean_absolute_difference_as_percent_of_the_mean_size": 1.5, "mean_absolute_difference_in_changes_between_members_as_percent_of_their_mean_size": null}, "rev-vdW-DF2 against r²SCAN+rVV10": {"on_each_member's_sign": {"agree": 2, "disagree": 0}, "on_each_pair's_order": {"agree": 0, "disagree": 0, "too_close_to_tell": 1}, "mean_difference": -0.1, "mean_absolute_difference_as_percent_of_the_mean_size": 4.3, "mean_absolute_difference_in_changes_between_members_as_percent_of_their_mean_size": null}, "RPBE against r²SCAN+rVV10": {"on_each_member's_sign": {"agree": 2, "disagree": 0}, "on_each_pair's_order": {"agree": 0, "disagree": 0, "too_close_to_tell": 1}, "mean_difference": 0.0, "mean_absolute_difference_as_percent_of_the_mean_size": 4.3, "mean_absolute_difference_in_changes_between_members_as_percent_of_their_mean_size": null}}}, {"quantity": "the reaction energy, in eV", "methods_and_checks": ["Plane-wave PAW DFT on slabs in the DFT code, with no zero-point terms. A learned potential proposed the structures, r²SCAN+rVV10 converged them, and any other method is a single point on those. This sort of step hasn't been checked against measurements. Where 17 of our saddles' energies from the gas were set against experiments, mostly for small molecules on silicon and metals, r²SCAN+rVV10 was off by 0.38 eV on average (70% of their mean size), and too low in 16. On the same structures the error was 0.30 eV (55%) in rev-vdW-DF2, 0.28 eV (51%) in RPBE. RPBE has no dispersion term, so can put a state that dispersion binds, as it does a large adsorbed molecule, far too high. The methods' agreement is therefore also counted without it. A value “on a cluster” is a hybrid's on the slab, corrected to the named method on a cluster that is cut from it, and so isn't independent of that hybrid's."], "members": [{"member": "at neighbouring atoms of two dimers in one row (Ge–Si₂H₅ and Ge–H)", "r²SCAN+rVV10": 1.06, "CCSD(T) on a cluster": 1.08, "HSE06-D3(BJ)": 1.15, "rev-vdW-DF2": 0.93, "RPBE": 0.73, "ωB97M-V on a cluster": 1.09}, {"member": "at the two atoms of one dimer (Ge–Si₂H₅ and Ge–H)", "note": "Its own record lists a doubt.", "r²SCAN+rVV10": 1.18, "CCSD(T) on a cluster": 1.2, "HSE06-D3(BJ)": 1.33, "rev-vdW-DF2": 1.1, "RPBE": 0.89, "ωB97M-V on a cluster": 1.29}], "agreement": {"margin": 0.03, "all methods but CCSD(T) on a cluster and RPBE and ωB97M-V on a cluster": {"on_each_member's_sign": {"agree": 2, "disagree": 0}, "on_each_pair's_order": {"agree": 1, "disagree": 0}}, "all methods": {"on_each_member's_sign": {"agree": 2, "disagree": 0}, "on_each_pair's_order": {"agree": 1, "disagree": 0}}, "HSE06-D3(BJ) against r²SCAN+rVV10": {"on_each_member's_sign": {"agree": 2, "disagree": 0}, "on_each_pair's_order": {"agree": 1, "disagree": 0}, "mean_difference": 0.12, "mean_absolute_difference_as_percent_of_the_mean_size": 10.7, "mean_absolute_difference_in_changes_between_members_as_percent_of_their_mean_size": 50.0}, "rev-vdW-DF2 against r²SCAN+rVV10": {"on_each_member's_sign": {"agree": 2, "disagree": 0}, "on_each_pair's_order": {"agree": 1, "disagree": 0}, "mean_difference": -0.105, "mean_absolute_difference_as_percent_of_the_mean_size": 9.4, "mean_absolute_difference_in_changes_between_members_as_percent_of_their_mean_size": 41.7}, "CCSD(T) on a cluster against r²SCAN+rVV10": {"on_each_member's_sign": {"agree": 2, "disagree": 0}, "on_each_pair's_order": {"agree": 1, "disagree": 0}, "mean_difference": 0.02, "mean_absolute_difference_as_percent_of_the_mean_size": 1.8, "mean_absolute_difference_in_changes_between_members_as_percent_of_their_mean_size": 0.0}, "RPBE against r²SCAN+rVV10": {"on_each_member's_sign": {"agree": 2, "disagree": 0}, "on_each_pair's_order": {"agree": 1, "disagree": 0}, "mean_difference": -0.31, "mean_absolute_difference_as_percent_of_the_mean_size": 27.7, "mean_absolute_difference_in_changes_between_members_as_percent_of_their_mean_size": 33.3}, "ωB97M-V on a cluster against r²SCAN+rVV10": {"on_each_member's_sign": {"agree": 2, "disagree": 0}, "on_each_pair's_order": {"agree": 1, "disagree": 0}, "mean_difference": 0.07, "mean_absolute_difference_as_percent_of_the_mean_size": 6.3, "mean_absolute_difference_in_changes_between_members_as_percent_of_their_mean_size": 66.7}}}]}